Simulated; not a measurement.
{"title": "Dissociative adsorption, on bare Rh(111): NH₃ dissociates at a bond to H", "sort": "dissociative adsorption", "process": "Steps of this sort occur in chemical vapour and atomic layer deposition. These molecules and this surface are one of many combinations that were calculated for comparison, and need not be a working process.", "equation": "NH₃ → NH₂* + H*", "notation": "A star marks what is bound to the surface.", "surface": "bare Rh(111)", "molecules": ["NH₃, ammonia"], "series": [{"series": "on several surfaces: NH₃ dissociates at a bond to H", "what_changes": "the surface", "here": "bare Rh(111)"}, {"series": "on bare Rh(111): HY dissociates at a bond to H", "what_changes": "the molecule HY", "here": "NH₃"}], "method": {"slab": "The slab was cut from the bulk crystal, with 4 atomic layers. The lowest 2 are held at the bulk's places. The cell has r²SCAN+rVV10's own lattice constants. For this record DFT relaxed all but the 32 held atoms of the slab's 64 (Rh₆₄), in a periodic cell of 10.71 by 10.71 Å at 120° (0.99 nm²) that is 22.5 Å high.", "dft": "Plane-wave PAW DFT in our DFT code, with a cutoff of 510 eV (around which the plane waves fade out), a 3×3 mesh of k-points centred on Γ, Gaussian smearing of 0.2 eV and a dipole correction. Each gas is one molecule in a box, at the same cutoff. Structures were converged on r²SCAN+rVV10's own forces, to 0.03 eV/Å unless a doubt says otherwise, by our optimiser, in which a learned potential only chooses the next point. Each energy is then a single point with a search for lower electronic states, magnetic ones included. That search keeps the metal's magnetic order. The values in rev-vdW-DF2 and RPBE are such single points on r²SCAN+rVV10's structures, and not those methods' own minima or saddles. RPBE has no dispersion term, so can put a state that dispersion binds, as it does a large adsorbed molecule, far too high.", "search": "Paths were searched with the potential PET-MAD (PET-MAD-S 1.6, learned from r²SCAN without spin), with D3(BJ) added. From 2 choices of reacting atoms it relaxed 197 poses with the bonds half made, tried to climb from 10 of them to saddles, and drove the bonds from 20 other starts, and found 29 paths, repeats included. The choices were of these sorts: over one Rh atom; with the molecule's H brought to a Rh atom bonded to nine Rh, and its N to a Rh atom bonded to nine Rh. A second learned potential made 130 further searches for saddles and relaxed 200 poses of the adsorbed gas. The path that is given began as the second potential's proposal. 7 of the lowest paths were then tried in DFT. The record gives one that runs downhill from the gas if there is one, and otherwise the lowest, preferring those without side reactions. Each saddle has a negative curvature in DFT, and was followed down on both sides. A lower path, or another reaction altogether, may exist. Any barrier between the gas and the path's start wasn't searched for in DFT.", "zero_point_terms": "They are harmonic, from the vibrations of 6 atoms at and around the reacting bonds, with all the others held. Each is for r²SCAN+rVV10's own states, and needn't suit a method whose value is between others."}, "known_errors": ["This sort of step missed our check against measurements. Against 10 barriers from the gas to the dissociation of H₂, CH₄ and NH₃ on elemental metals, derived from experiments, r²SCAN+rVV10 was off by 0.34 eV on average (55% of their mean size), and too low in 9. Of 24 differences over 0.3 eV between those cases, r²SCAN+rVV10 had the right sign in 24, and was off by 0.26 eV (35%) on average. Most of the references are for a rigid face, where ours relaxes. That of H₂ on Ru is on the way in from the gas, where ours is a later saddle. No precursor was checked.", "In 97 random steps of this kind, searched with one potential, a second search with twice the tries found a path more than 0.1 eV lower, or one with no barrier, in 16, where barriers averaged 0.9 eV. Three slower ones hadn't ended, and neither search can find a mechanism that wasn't among its routes.", "On our structures, mostly of non-metals, VASP's single points repeated 133 of r²SCAN+rVV10's barriers to 0.008 eV on average (1% of their mean size), and 159 reaction energies to 0.012 eV (1%). A finer k-mesh moved such values by under 0.01 eV on average (under 1%), and by 0.17 eV at most.", "Energies are electronic ones, extrapolated to no smearing, with no zero-point, thermal or entropy terms and no spin–orbit coupling. They hold for this slab and coverage, and the slab's size wasn't varied for this case."], "doubts": ["Some of these results are doubtful; see the notes after them."], "reacting_bonds": {"site_and_mechanism": "with the molecule's H brought to a Rh atom bonded to nine Rh, and its N to a Rh atom bonded to nine Rh (as the search began, since a pair that it drew together doesn't meet on the path)", "bonds_to_break": ["H66–N65"], "pairs_that_the_search_drew_together": ["H66–Rh55", "N65–Rh56"]}, "outcome": "One saddle was found on the path.", "values": [{"quantity": "barrier", "definition": "The energy of the saddle less that of the path's start.", "eV": {"r²SCAN+rVV10": 1.39, "rev-vdW-DF2": 1.37, "RPBE": 1.53}, "agreement": "The slab's 2 methods with dispersion span 0.02 eV, or 1% of r²SCAN+rVV10's value.", "zero_point_term_to_add_eV": {"r²SCAN+rVV10": -0.18}}, {"quantity": "saddle's energy from the gas", "definition": "The energy of the saddle less that of the reactants apart. It's negative where the saddle lies below the gas's level.", "eV": {"r²SCAN+rVV10": 0.15, "rev-vdW-DF2": 0.24, "RPBE": 0.95}, "agreement": "The slab's 2 methods with dispersion agree on the sign, and span 0.09 eV, or 60% of r²SCAN+rVV10's value. RPBE, without dispersion, has the same sign as r²SCAN+rVV10.", "zero_point_term_to_add_eV": {"r²SCAN+rVV10": -0.06}}, {"quantity": "reverse barrier", "definition": "The energy of the saddle less that of the path's end.", "eV": {"r²SCAN+rVV10": 1.29, "rev-vdW-DF2": 1.2, "RPBE": 1.18}, "agreement": "The slab's 2 methods with dispersion span 0.09 eV, or 7% of r²SCAN+rVV10's value.", "zero_point_term_to_add_eV": {"r²SCAN+rVV10": -0.02}}, {"quantity": "adsorption energy", "definition": "The energy of the path's start less that of the reactants apart. It's negative where the gas binds, before it reacts. Only places near the reacting sites were searched.", "eV": {"r²SCAN+rVV10": -1.24, "rev-vdW-DF2": -1.13, "RPBE": -0.58}, "agreement": "The slab's 2 methods with dispersion agree on the sign, and span 0.11 eV, or 9% of r²SCAN+rVV10's value. RPBE, without dispersion, has the same sign as r²SCAN+rVV10.", "zero_point_term_to_add_eV": {"r²SCAN+rVV10": 0.11}}, {"quantity": "reaction energy", "definition": "The energy of the path's end less that of the reactants apart. It's negative where the step releases energy. The product is the minimum in which this path ends, and may not be the lowest.", "eV": {"r²SCAN+rVV10": -1.14, "rev-vdW-DF2": -0.96, "RPBE": -0.23}, "agreement": "The slab's 2 methods with dispersion agree on the sign, and span 0.18 eV, or 16% of r²SCAN+rVV10's value. RPBE, without dispersion, has the same sign as r²SCAN+rVV10.", "zero_point_term_to_add_eV": {"r²SCAN+rVV10": -0.05}}], "rate_constants": {"about": "log₁₀ of rates in s⁻¹ over one saddle at one site, by harmonic transition-state theory. Each takes its method's energies, and r²SCAN+rVV10's quantum vibrations of the atoms that the zero-point terms cover, with those under 50 cm⁻¹ raised to that. The spread is that of the methods with dispersion. It isn't the whole error, since tunnelling, other paths, anharmonic motion and the other atoms' entropy are left out. None is given where a barrier is too low for the theory, or from a molecule that the method binds by under 3kT. They haven't been checked against measurements, and aren't rates of growth or etching.", "tables": [{"of": "From the gas over the saddle. It's for a free site and an ideal gas at 1 Torr, and holds while adsorbed molecules mostly desorb again. None is given where they would mostly fill the site.", "rates": [{"celsius": 300, "log10_per_second": {"r²SCAN+rVV10": 1.5, "rev-vdW-DF2": 0.6, "RPBE": -5.6}, "spread_in_decades": 0.9}, {"celsius": 400, "log10_per_second": {"r²SCAN+rVV10": 1.6, "rev-vdW-DF2": 0.9, "RPBE": -4.4}, "spread_in_decades": 0.7}]}, {"of": "From the path's start over the saddle. The molecule can desorb instead, so this doesn't rank gases by how readily they react.", "rates": [{"celsius": 100, "log10_per_second": {"r²SCAN+rVV10": -4.3, "rev-vdW-DF2": -4.1, "RPBE": -6.2}, "spread_in_decades": 0.2}, {"celsius": 200, "log10_per_second": {"r²SCAN+rVV10": -0.8, "rev-vdW-DF2": -0.6, "RPBE": -2.3}, "spread_in_decades": 0.2}, {"celsius": 300, "log10_per_second": {"r²SCAN+rVV10": 1.5, "rev-vdW-DF2": 1.6, "RPBE": 0.3}, "spread_in_decades": 0.1}, {"celsius": 400, "log10_per_second": {"r²SCAN+rVV10": 3.1, "rev-vdW-DF2": 3.2, "RPBE": 2.1}, "spread_in_decades": 0.1}]}, {"of": "Backwards from the path's end over the saddle.", "rates": [{"celsius": 100, "log10_per_second": {"r²SCAN+rVV10": -4.1, "rev-vdW-DF2": -2.9, "RPBE": -2.6}, "spread_in_decades": 1.2}, {"celsius": 200, "log10_per_second": {"r²SCAN+rVV10": -0.3, "rev-vdW-DF2": 0.6, "RPBE": 0.8}, "spread_in_decades": 0.9}, {"celsius": 300, "log10_per_second": {"r²SCAN+rVV10": 2.1, "rev-vdW-DF2": 2.9, "RPBE": 3.0}, "spread_in_decades": 0.8}, {"celsius": 400, "log10_per_second": {"r²SCAN+rVV10": 3.8, "rev-vdW-DF2": 4.5, "RPBE": 4.6}, "spread_in_decades": 0.7}]}]}, "notes": ["A separate search over sites and conformers found no product of this equation alone that lies more than 0.05 eV below this path's.", "In rev-vdW-DF2 the atoms' moments differ much from r²SCAN+rVV10's in the surface before the step, the path's start, the saddle and the path's end.", "In RPBE the atoms' moments differ much from r²SCAN+rVV10's in the surface before the step, the path's start, the saddle and the path's end."], "states": {"about": "All of these are r²SCAN+rVV10's, unless a key names another method. An atom's number is its place in the cell, and a bonded neighbour is any atom within about 1.3 times the sum of the covalent radii, which at a saddle can be a mere contact. Energies count from the surface before the step, with any arriving gas far away. An imaginary wavenumber is from DFT's curvature along a direction that the optimiser's model gave, so its size is a lower limit. Stiff vibrations are the harmonic ones above 1300 cm⁻¹, of the atoms around the reacting bonds alone. Atoms' moments are Hirshfeld's. Where a molecule has no bound empty level, its LUMO is a state of its box. A d band's centre is taken from 10 eV below the Fermi level to 5 eV above. The dipole is the whole cell's, and is positive where its positive end is on top.", "in_order": [{"state": "the surface before the step", "is": "a minimum", "bonded_neighbours_Å": {"Rh55": "9 Rh at 2.66 to 2.68", "Rh56": "9 Rh at 2.66 to 2.68"}, "bader_charges_e": {"Rh55": -0.05, "Rh56": -0.05}, "moments_muB": {"cell": 0.5, "Rh55": -0.46, "Rh56": -0.46}, "work_function_eV": 5.22, "d_band_centres_from_the_fermi_level_eV": {"Rh55": -1.95, "Rh56": -1.95}, "cell's_moment_by_method_muB": {"r²SCAN+rVV10": 0.5, "rev-vdW-DF2": 0.0, "RPBE": 0.0}, "dipole_e_Å": 0.01}, {"state": "the arriving gas", "is": "a molecule of NH₃", "lengths_Å": {"H66–N65": 1.01}, "stiff_vibrations_per_cm": [1669, 1671, 3472, 3592, 3593], "bonded_neighbours_Å": {"N65": "H67 1.01, H66 1.01, H68 1.01", "H66": "N65 1.01"}, "bader_charges_e": {"N65": -1.05, "H66": 0.35}, "homo_lumo_gap_eV": {"r²SCAN+rVV10": 6.23}}, {"state": "the path's start", "is": "a minimum", "energy_eV": -1.24, "lengths_Å": {"H66–N65": 1.02, "H66–Rh55": 3.49, "N65–Rh56": 2.13}, "stiff_vibrations_per_cm": [1626, 1627, 3423, 3541, 3545], "bonded_neighbours_Å": {"Rh55": "9 Rh at 2.64 to 2.70", "Rh56": "N65 2.13, 9 Rh at 2.69 to 2.73", "N65": "H67 1.02, H68 1.02, H66 1.02, Rh56 2.13", "H66": "N65 1.02"}, "bader_charges_e": {"Rh55": -0.08, "Rh56": 0.12, "N65": -1.05, "H66": 0.41, "sum over the atoms from the gas": 0.18}, "moments_muB": {"cell": 0.89, "Rh55": -0.41, "Rh56": -0.14, "N65": 0.0, "H66": 0.0}, "work_function_eV": 4.27, "dipole_e_Å": 0.53}, {"state": "the saddle", "is": "a saddle", "energy_eV": 0.15, "lengths_Å": {"H66–N65": 1.43, "H66–Rh55": 3.33, "N65–Rh56": 2.16}, "imaginary_wavenumber_per_cm": 1184, "stiff_vibrations_per_cm": [1524, 1835, 3418, 3516], "bonded_neighbours_Å": {"Rh55": "9 Rh at 2.62 to 2.72", "Rh56": "N65 2.16, 9 Rh at 2.67 to 2.75", "N65": "H68 1.02, H67 1.02, Rh51 2.13, Rh56 2.16", "H66": "Rh51 1.63"}, "bader_charges_e": {"Rh55": -0.07, "Rh56": 0.09, "N65": -1.0, "H66": 0.15, "sum over the atoms from the gas": -0.03}, "moments_muB": {"cell": 0.96, "Rh55": -0.37, "Rh56": -0.19, "N65": -0.01, "H66": 0.0}, "work_function_eV": 4.5, "dipole_e_Å": 0.4, "other_bonds_since_the_reactants": "Rh51–N65 and Rh51–H66 formed"}, {"state": "the path's end", "is": "a minimum", "energy_eV": -1.14, "lengths_Å": {"H66–N65": 2.95, "H66–Rh55": 4.28, "N65–Rh56": 2.04}, "stiff_vibrations_per_cm": [1536, 3429, 3521], "bonded_neighbours_Å": {"Rh55": "9 Rh at 2.62 to 2.72", "Rh56": "N65 2.04, 9 Rh at 2.63 to 2.74", "N65": "H68 1.02, H67 1.02, Rh56 2.04, Rh51 2.06", "H66": "Rh51 1.83, Rh62 1.84, Rh63 1.86"}, "bader_charges_e": {"Rh55": -0.05, "Rh56": 0.14, "N65": -1.03, "H66": -0.19, "sum over the atoms from the gas": -0.43}, "moments_muB": {"cell": 0.96, "Rh55": -0.38, "Rh56": -0.15, "N65": 0.0, "H66": 0.0}, "work_function_eV": 4.74, "dipole_e_Å": 0.28, "other_bonds_since_the_reactants": "Rh51–N65, Rh51–H66, Rh62–H66 and Rh63–H66 formed"}]}, "structures": {"about": "Positions in Å of the reacting groups and the atoms that hold them, with the vacuum along +z. The slab is periodic in its plane, so two bonded atoms may be printed a cell apart. The minima and saddles are r²SCAN+rVV10's.", "the path's start": "Rh51 2.67 1.53 12.49; Rh55 5.36 1.53 12.49; Rh56 4.02 3.87 12.61; Rh62 1.34 -0.77 12.50; Rh63 0.00 1.55 12.50; N65 4.01 3.85 14.74; H66 3.54 3.02 15.07; H67 4.96 3.85 15.09; H68 3.53 4.67 15.10", "the saddle": "Rh51 2.69 1.52 12.64; Rh55 5.41 1.51 12.47; Rh56 4.03 3.84 12.58; Rh62 1.33 -0.79 12.51; Rh63 -0.02 1.54 12.50; N65 3.32 2.73 14.29; H66 2.61 1.49 14.27; H67 4.09 2.43 14.87; H68 2.65 3.25 14.86", "the path's end": "Rh51 2.73 1.57 12.65; Rh55 5.41 1.51 12.47; Rh56 4.03 3.85 12.59; Rh62 1.34 -0.80 12.53; Rh63 -0.04 1.56 12.52; N65 3.36 2.78 14.20; H66 1.33 0.76 13.50; H67 4.09 2.39 14.79; H68 2.64 3.19 14.78"}, "notes_on_the_results": {"doubts": ["In r²SCAN+rVV10 this slab is slightly lower with weak magnetic moments, which are probably an artefact of the functional."]}, "run_times": ["search for the step's paths with the learned potential PET-MAD and D3(BJ) (68 atoms): 2,222 s on 16 vCPUs (AMD EPYC).", "first guesses at the step's saddles with the learned potential PET-MAD and D3(BJ) (68 atoms): 182 s on 16 vCPUs (AMD EPYC).", "searches for saddles and their ends with a learned potential, and not DFT, 3 runs (68 atoms): 4 to 61 s each on one shared H100.", "turning groups about their bonds, with no energies: 3 s on 4 vCPUs (Intel Xeon).", "relaxations with a learned potential, and not DFT, 2 runs (68 atoms): 10 to 40 s each on one shared H100.", "checks of the proposed structures with the learned potential PET-MAD and D3(BJ), 2 runs (68 atoms): 16 to 71 s each on 8 vCPUs (AMD EPYC, Intel Xeon).", "r²SCAN+rVV10 relaxation in our DFT code, with the learned potential PET-MAD choosing the steps, 7 runs (64 to 68 atoms): 109 to 1,325 s each on 16 vCPUs (AMD EPYC, Intel Xeon).", "r²SCAN+rVV10 single point in our DFT code, with a search for lower electronic states, 10 runs (64 to 68 atoms): 333 to 1,765 s each on 16 vCPUs (AMD EPYC, Intel Xeon).", "r²SCAN+rVV10 relaxation of a molecule in our DFT code, with the learned potential PET-MAD choosing the steps (4 atoms): 14 s on 8 vCPUs (AMD EPYC).", "r²SCAN+rVV10 single point of a molecule in our DFT code, with a search for lower electronic states (4 atoms): 14 s on 8 vCPUs (AMD EPYC).", "r²SCAN+rVV10 search for saddles and their ends in our DFT code, with the learned potential PET-MAD choosing the steps (68 atoms): 27,455 s on 16 vCPUs (Intel Xeon).", "search for the lowest product with the learned potential PET-MAD and D3(BJ) (68 atoms): 232 s on 16 vCPUs (AMD EPYC).", "rev-vdW-DF2 single point of a molecule in our DFT code, with a search for lower electronic states (4 atoms): 11 s on 8 vCPUs (AMD EPYC).", "RPBE single point of a molecule in our DFT code, with a search for lower electronic states (4 atoms): 7 s on 8 vCPUs (AMD EPYC).", "rev-vdW-DF2 single point in our DFT code, with a search for lower electronic states (64 atoms): 227 s on 16 vCPUs (Intel Xeon).", "RPBE single point in our DFT code, with a search for lower electronic states (64 atoms): 138 s on 16 vCPUs (AMD EPYC).", "rev-vdW-DF2 single points on 3 structures in our DFT code, with a search for lower electronic states (68 atoms): 725 s on 16 vCPUs (Intel Xeon).", "RPBE single points on 3 structures in our DFT code, with a search for lower electronic states (68 atoms): 520 s on 16 vCPUs (AMD EPYC).", "r²SCAN+rVV10 force constants by finite differences in our DFT code, 4 runs (64 to 68 atoms): 807 to 4,690 s each on 16 vCPUs (AMD EPYC, Intel Xeon).", "r²SCAN+rVV10 force constants by finite differences in our DFT code (4 atoms): 47 s on 8 vCPUs (AMD EPYC)."]}